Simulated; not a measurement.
{"series": "Guests as interstitials at the Σ9 (221)[1-10] symmetric tilt boundary of Si (diamond)", "what_changes": "the guest or its charge", "about": "These values are gathered from the members' own records, and the series may have further members that aren't given here. A pair of members is compared in the methods that have both. The methods disagree on it if two put it in opposite orders, each by more than any stated margin, and it's otherwise too close to tell if one is within that margin. Signs are counted likewise. A percentage is null where the mean size is within the margin. Agreement between methods doesn't show that they're right.", "quantities": [{"quantity": "segregation energy, in eV: the guest's lowest form at the boundary less its lowest in the bulk, so negative where it's bound", "methods_and_checks": ["r²SCAN relaxations, from a learned potential's search, with the other methods as single points on those structures, scaled to their own lattices. They're at 0 K, with one guest in a small periodic cell. DD-PBE0 is the dielectric-dependent hybrid, with 8.5% of exact exchange, from r²SCAN's ε∞ of the crystal. A guest is kept to its named sort of site, in the bulk too, though it may prefer another. In our tests on 11 cases in semiconductors, twice the area moved the lowest segregation energy by 0.02 eV on average (5% of the mean size, and at most 0.15 eV). Harder searches on other potentials found a form over 0.05 eV lower, in the bulk or at the boundary, in none of 20 random cases. Too few measurements could be compared to pass or fail our segregation energies in semiconductors. The mean error of r²SCAN was 0.62 eV for 3 enthalpies in polycrystalline Si (52% of their size, with all of ours too weakly bound). The median of three of our higher-energy boundaries stood for a polycrystal."], "members": [{"member": "H as an interstitial, at charge -1", "note": "The copies in a grain's middle span 0.16 eV, so it's unlike the perfect crystal, and the zero is rough.", "r²SCAN": -0.26, "HSE06": -0.22, "DD-PBE0": -0.19, "PBEsol": -0.14}, {"member": "H as an interstitial, at charge 0", "r²SCAN": -0.23, "HSE06": -0.25, "DD-PBE0": -0.21, "PBEsol": -0.19}, {"member": "O as an interstitial, at charge 0", "r²SCAN": -0.51, "HSE06": -0.5, "DD-PBE0": -0.48, "PBEsol": -0.45}], "agreement": {"margin": 0.05, "all methods": {"on_each_member's_sign": {"agree": 3, "disagree": 0}, "on_each_pair's_order": {"agree": 2, "disagree": 0, "too_close_to_tell": 1}}, "HSE06 against r²SCAN": {"on_each_member's_sign": {"agree": 3, "disagree": 0}, "on_each_pair's_order": {"agree": 2, "disagree": 0, "too_close_to_tell": 1}, "mean_difference": 0.01, "mean_absolute_difference_as_percent_of_the_mean_size": 7.0, "mean_absolute_difference_in_changes_between_members_as_percent_of_their_mean_size": 21.4}, "DD-PBE0 against r²SCAN": {"on_each_member's_sign": {"agree": 3, "disagree": 0}, "on_each_pair's_order": {"agree": 2, "disagree": 0, "too_close_to_tell": 1}, "mean_difference": 0.04, "mean_absolute_difference_as_percent_of_the_mean_size": 12.0, "mean_absolute_difference_in_changes_between_members_as_percent_of_their_mean_size": 17.9}, "PBEsol against r²SCAN": {"on_each_member's_sign": {"agree": 3, "disagree": 0}, "on_each_pair's_order": {"agree": 2, "disagree": 0, "too_close_to_tell": 1}, "mean_difference": 0.0733, "mean_absolute_difference_as_percent_of_the_mean_size": 22.0, "mean_absolute_difference_in_changes_between_members_as_percent_of_their_mean_size": 28.6}}}]}